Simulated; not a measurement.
{"formula": "SrLu2O4", "space_group": "Pnma", "property": "electronic permittivity and Born charges", "method": {"name": "HSE06 perturbation theory, with the ions held, on the structure from r²SCAN", "program": "dft", "known_error": "In our tests of HSE06 on 19 crystals without moments, the electronic permittivity was typically 2% from the measured one, and at worst 35% too low."}, "notes": ["Those differ slightly, which adds to the error of any difference between the runs, and can by itself fail a check.", "The indices and the reflectance, at normal incidence, hold well below the gap and above the vibrations, and the polarisability is by Clausius and Mossotti's relation. A single permittivity is a mean over directions, and the single index and the reflectance follow from the mean electronic permittivity. The principal indices are listed lowest first, and the birefringence is their spread.", "Tensors have x along a and y in the plane of a and b, and a Born tensor is that of the atom at its site's listed position, with a row for each direction of the field. An element's sites are numbered in the structure's order.", "The structure's stability wasn't tested in HSE06.", "The remaining notes are on the crystal's structure and ground state.", "The gap in r²SCAN is typically 20 to 30% too narrow, by our tests."], "caution": "Some of these results are doubtful; see the notes after them.", "structure": {"cell": {"a": 9.965, "b": 3.331, "c": 11.73}, "sites": [["Sr", "4c", 0.2462, 0.25, 0.1508], ["Lu", "4c", 0.0739, 0.25, 0.3883], ["Lu", "4c", 0.0786, 0.25, 0.8912], ["O", "4c", 0.0757, 0.25, 0.5762], ["O", "4c", 0.2902, 0.25, 0.8306], ["O", "4c", 0.3776, 0.25, 0.521], ["O", "4c", 0.4816, 0.25, 0.2832]], "relaxed_in": "r²SCAN", "starting_structure": "a calculated one from the Open Quantum Materials Database"}, "values": {"electronic_permittivity": 3.72, "refractive_index": 1.93, "principal_refractive_indices": [1.907, 1.927, 1.953], "birefringence": 0.046, "reflectance_below_the_gap": 0.101, "electronic_polarisability_Å3_per_formula_unit": 11.1, "electronic_permittivity_tensor": [[3.64, 0, 0], [0, 3.81, 0], [0, 0, 3.71]], "born_charges_e": [{"site": "Sr", "mean": 2.51, "tensor": [[2.67, 0, 0.06], [0, 2.37, 0], [0.07, 0, 2.48]]}, {"site": "Lu1", "mean": 3.67, "tensor": [[3.32, 0, -0.15], [0, 3.85, 0], [-0.08, 0, 3.83]]}, {"site": "Lu2", "mean": 3.61, "tensor": [[3.39, 0, -0.24], [0, 4.0, 0], [-0.15, 0, 3.44]]}, {"site": "O1", "mean": -2.44, "tensor": [[-2.31, 0, -0.03], [0, -2.6, 0], [0.08, 0, -2.42]]}, {"site": "O2", "mean": -2.46, "tensor": [[-2.82, 0, -0.06], [0, -2.57, 0], [-0.05, 0, -1.98]]}, {"site": "O3", "mean": -2.43, "tensor": [[-2.3, 0, 0.02], [0, -2.57, 0], [0, 0, -2.43]]}, {"site": "O4", "mean": -2.46, "tensor": [[-1.95, 0, 0.36], [0, -2.48, 0], [0.5, 0, -2.93]]}]}, "ground_state": {"method": "r²SCAN", "program": "dft", "energy_above_hull_meV_per_atom": 0, "magnetic_order": "none"}, "notes_on_the_results": {"notes": ["The field's k-mesh was a little too coarse. So HSE06's response is corrected by two thirds of the change that r²SCAN shows from that mesh to a converged one, since HSE06's electronic permittivity changed by about that share in our tests. Uncorrected, the mean electronic permittivity is 3.68.", "The remaining notes are on the crystal's structure and ground state.", "Learned potentials relaxed some other structures of this formula and put them higher, and DFT didn't calculate them, so one may still be lower."]}, "run_times": {"this_property": ["HSE06 single point (28 atoms, 6 k-points): 18 s on 16 vCPUs (AMD EPYC).", "HSE06 DFPT permittivity and Born charges with their ground state (28 atoms, 6 k-points): 15 min on 16 vCPUs (AMD EPYC).", "r²SCAN DFPT permittivity and Born charges with their ground state (28 atoms, 6 k-points): 92 s on 16 vCPUs (AMD EPYC).", "r²SCAN DFPT permittivity and Born charges with their ground state (28 atoms, 24 k-points, further k-points of its own for the field's response): 74 s on 16 vCPUs (AMD EPYC).", "Together these used 4.8 vCPU-hours."]}}